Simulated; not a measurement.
{"title": "The residual resistivity of Al3Sc (L12) with Rh on sites of Al, 12.0 for each 100 of all its sites, which is 16% of its Al sites", "composition, at.%": {"Sc": 25.0, "Al": 63.0, "Rh": 12.0}, "the perfect crystal": "Al3Sc (L12), Pm-3m (221)", "series": ["The residual resistivity of Al3Sc (L12) with Rh on sites of Al", "The residual resistivity of Al3Sc (L12) with defects, about 12 for each 100 of all the crystal's sites", "The residual resistivity of aluminides with Rh on sites of Al, about 12 for each 100 of all the crystal's sites"], "method": "The Kubo–Greenwood formula, summed by our own script on the levels and velocities of plane-wave PAW DFT in VASP 6.6.1, in r²SCAN, PBEsol and LDA, all on structures that PBEsol relaxed at 400 eV on 2×2×2 k-points. Each method has one self-consistent run on each cell, on 8 other inequivalent k-points, at 400 eV, with a Gaussian smearing of 0.1 eV and the PBE PAW datasets Al, Sc_sv and Rh. The runs have no spin, and no moments were tried. A periodic cell conducts perfectly by itself, so each one's conductivity, as a mean over directions, was summed with an added scattering rate η of 0.1 to 0.5 eV (a Lorentzian's half width), and fitted to 1/(ρ + aη) + cη. The result is the cells' mean ρ, and the extrapolation is our own. The atoms are at rest, so it leaves out phonons, as well as grain boundaries, surfaces, spin–orbit coupling and localisation beyond the cell.", "structures found by": "Three supercells of different shapes each had 52 Sc and 156 Al sites. In each, 25 random Al atoms were replaced by Rh. Each cell was shaken and relaxed on the learned potential PET-MAD, and PBEsol then relaxed its atoms and its cell. The disorder is frozen in, and wasn't annealed. We didn't calculate whether the crystal would hold so much, or would hold it in this form, so a real film may instead have other defects, clusters or a second phase.", "our tests": "We compared about 680 of our results with about 3 defects for each 100 sites, in PBEsol, with the dilute limit by another method and program, which they needn't match exactly. In hosts with ample carriers, about 530 defects with no spin gave a median of 0.99 times that limit, with four fifths between 0.78 and 1.22 times, and all between 0.3 and 2.5. Another 70 weak scatterers, whose limit is under 5 µΩ·cm, gave 0.8 to 2.3 times, and 34 that were run with spin 0.2 to 1.9. In semimetals and other hosts with few carriers, 46 gave 0.1 to 3.3 times. That leaves out the cases that we call unresolved and ten whose guests lay in another place, and no larger amount was compared. The functionals share these errors, so their spread is no bound on them.", "lab check": "This method narrowly passed its lab check on crystals. r²SCAN (or PBEsol, for three with moments) was off by a factor of 1.32 on average, where our limit for passing is 1.35, against the measured residual resistivities of 21 crystals with 2 to 26% of vacancies or solutes. It gave 0.6 to 1.3 times the measured value, but 3.5 times for one nitride whose perfect crystal is unstable. It put in the right order all ten pairs that differ only in amount, and whose measured values differ by over 20%. None had interstitials or exchanged atoms, and none was of NiAl, TiN, Ru, Mo, Rh or Ir.", "results": {"r²SCAN": {"the residual resistivity, in µΩ·cm": 118, "the same from each cell alone, µΩ·cm": [125, 114, 115], "the same from η of 0.2 to 0.6 eV, µΩ·cm": 119, "the same for the perfect crystal, which should give zero, µΩ·cm": 0.2, "states at the Fermi level, per eV and atom": 0.42, "the perfect crystal's states there": 0.29}, "PBEsol": {"the residual resistivity, in µΩ·cm": 116, "the same from each cell alone, µΩ·cm": [122, 113, 113], "the same from η of 0.2 to 0.6 eV, µΩ·cm": 116, "the same for the perfect crystal, which should give zero, µΩ·cm": 0.3, "states at the Fermi level, per eV and atom": 0.45, "the perfect crystal's states there": 0.31}, "LDA": {"the residual resistivity, in µΩ·cm": 116, "the same from each cell alone, µΩ·cm": [122, 113, 113], "the same from η of 0.2 to 0.6 eV, µΩ·cm": 116, "the same for the perfect crystal, which should give zero, µΩ·cm": 0.3, "states at the Fermi level, per eV and atom": 0.46, "the perfect crystal's states there": 0.31}}, "the methods' range, as % of their mean": 2, "the resistivity over the number of defects for each 100 of all the sites, µΩ·cm": {"r²SCAN": 9.8, "PBEsol": 9.7, "LDA": 9.7}, "each element's rough share of the states at the Fermi level within the atoms' spheres, in r²SCAN, %": {"Sc": 46, "Al": 18, "Rh": 35}, "the relaxed cells, in PBEsol": {"density, g/cm³": 4.09, "the perfect crystal's density, g/cm³": 3.09, "swelling over the perfect crystal with as many sites, % by volume (unsure by 0.5 points or more)": -2.8, "the largest principal strain of any cell against the perfect crystal, at equal volumes, % (unsure by up to 2 points)": 0.4, "rms move of the atoms from their sites, Å": 0.11, "shortest and typical distance from an atom of the first element to the nearest of the second, Å": {"Rh–Rh": [2.86, 2.97], "Rh–Sc": [2.65, 2.8], "Rh–Al": [2.58, 2.69], "Sc–Sc": [3.68, 3.98], "Sc–Al": [2.74, 2.81], "Al–Al": [2.68, 2.75]}}, "the first cell": {"vectors, Å": [[0.009, 8.058, -12.155], [-0.005, 12.083, 8.101], [16.161, 0.001, -0.011]], "atoms, Å": [["Al", 16.07, 10.04, -10.07], ["Al", 2.01, 7.97, -10.09], ["Al", 2.02, 1.93, -0.08], ["Al", 0.05, 6.06, -1.97], ["Al", 2.08, 4.24, -1.94], ["Al", 2.08, 6.04, -3.97], ["Al", 0.09, 6.1, 1.98], ["Al", 1.97, 4.05, 1.96], ["Al", 16.11, 10.07, -6.12], ["Al", 2.08, 8.31, -6.04], ["Al", 2.08, 10.08, -8.08], ["Al", 2.02, 8.11, -2.05], ["Al", 16.11, 9.99, 2.07], ["Al", 1.98, 10.05, -0.01], ["Al", 0.12, 10.15, 6.06], ["Al", 2.0, 16.07, -6.06], ["Al", 2.01, 10.06, 4.01], ["Al", 16.1, 14.09, -6.07], ["Al", 2.08, 11.86, -6.01], ["Al", 1.97, 6.08, 4.02], ["Al", 1.93, 11.97, -2.06], ["Al", 1.96, 14.09, -3.89], ["Al", 0.12, 14.16, 2.04], ["Al", 2.01, 12.06, 2.0], ["Al", 1.99, 14.12, -0.08], ["Al", 0.09, 1.94, -2.03], ["Al", 2.01, 14.12, 4.05], ["Al", 16.15, 18.13, -2.02], ["Al", 1.98, 16.15, -1.98], ["Al", 2.03, 18.2, -4.12], ["Al", 0.34, 6.03, -6.09], ["Al", 4.03, 10.07, -10.15], ["Al", 6.1, 8.02, -10.13], ["Al", 6.06, 2.02, -0.05], ["Al", 6.0, 4.1, -2.04], ["Al", 5.98, 6.08, -4.02], ["Al", 3.75, 6.12, 1.96], ["Al", 6.04, 4.05, 2.01], ["Al", 5.99, 6.05, -0.09], ["Al", 6.02, 8.11, -6.07], ["Al", 6.02, 10.1, -7.98], ["Al", 4.03, 10.13, -2.04], ["Al", 5.98, 8.01, -2.04], ["Al", 6.06, 10.13, -4.08], ["Al", 3.93, 9.99, 2.0], ["Al", 6.0, 8.0, 1.99], ["Al", 6.02, 10.11, -0.11], ["Al", 3.92, 10.12, 6.06], ["Al", 6.09, 15.88, -6.03], ["Al", 6.01, 10.04, 4.06], ["Al", 4.03, 14.08, -6.03], ["Al", 6.05, 12.19, -6.07], ["Al", 6.07, 14.07, -8.09], ["Al", 4.25, 14.02, -2.09], ["Al", 3.93, 14.15, 2.0], ["Al", 6.03, 12.08, 2.02], ["Al", 6.05, 14.03, -0.02], ["Al", 3.9, 1.95, -2.04], ["Al", 6.05, 12.09, 6.06], ["Al", 6.03, 14.11, 4.05], ["Al", 3.98, 18.1, -1.99], ["Al", 6.1, 16.06, -2.12], ["Al", 6.1, 18.07, -4.11], ["Al", 3.71, 6.0, -6.17], ["Al", 6.07, 4.06, -6.08], ["Al", 6.09, 6.03, -8.08], ["Al", 8.11, 10.05, -10.14], ["Al", 10.13, 7.92, -10.13], ["Al", 10.12, 1.98, 0.0], ["Al", 8.1, 6.05, -2.04], ["Al", 10.12, 3.94, -2.12], ["Al", 10.11, 6.12, -4.06], ["Al", 8.1, 6.05, 1.99], ["Al", 10.13, 4.03, 2.03], ["Al", 10.12, 6.05, 0.0], ["Al", 8.17, 10.03, -6.09], ["Al", 10.11, 10.04, -8.02], ["Al", 8.01, 10.17, -2.07], ["Al", 10.1, 8.11, -2.02], ["Al", 10.11, 10.07, -4.17], ["Al", 8.04, 10.07, 2.02], ["Al", 10.15, 8.17, 2.03], ["Al", 10.13, 10.11, 0.05], ["Al", 8.1, 10.0, 6.05], ["Al", 10.14, 9.99, 4.19], ["Al", 10.07, 12.3, -6.07], ["Al", 10.11, 14.22, -8.03], ["Al", 7.88, 14.02, -2.06], ["Al", 10.15, 12.36, -2.09], ["Al", 8.18, 14.08, 2.12], ["Al", 10.15, 12.03, 2.12], ["Al", 10.14, 14.08, 0.0], ["Al", 8.18, 2.0, -2.12], ["Al", 10.13, 12.1, 5.98], ["Al", 8.22, 18.03, -2.03], ["Al", 10.15, 15.94, -2.03], ["Al", 10.14, 18.06, -4.3], ["Al", 8.4, 6.11, -6.17], ["Al", 10.11, 16.03, 2.09], ["Al", 12.21, 10.04, -10.07], ["Al", 14.13, 8.01, -10.09], ["Al", 14.12, 1.98, -0.07], ["Al", 12.15, 6.06, -2.02], ["Al", 14.15, 4.04, -2.03], ["Al", 14.17, 6.1, -4.1], ["Al", 12.2, 6.11, 2.03], ["Al", 14.14, 3.93, 2.08], ["Al", 14.15, 6.09, 0.09], ["Al", 12.12, 10.05, -6.13], ["Al", 14.15, 8.17, -6.12], ["Al", 12.08, 10.12, -2.04], ["Al", 14.21, 8.14, -2.01], ["Al", 14.17, 10.1, -3.94], ["Al", 14.16, 10.04, 0.05], ["Al", 14.11, 16.57, -6.03], ["Al", 12.06, 14.2, -6.13], ["Al", 14.13, 11.98, -6.14], ["Al", 14.15, 6.06, 3.93], ["Al", 14.19, 12.11, -2.01], ["Al", 14.17, 14.1, -3.84], ["Al", 12.04, 14.08, 2.14], ["Al", 14.11, 11.96, 2.02], ["Al", 14.17, 14.11, -0.18], ["Al", 12.06, 1.98, -2.13], ["Al", 14.1, 11.71, 6.12], ["Al", 14.16, 14.09, 4.06], ["Al", 12.12, 18.09, -2.04], ["Al", 14.13, 16.12, -2.06], ["Al", 11.88, 6.11, -6.12], ["Al", 14.15, 16.1, 2.02], ["Al", 14.15, 6.03, -8.03], ["Sc", 16.12, 8.05, -12.12], ["Sc", 0.01, 4.06, -4.02], ["Sc", 16.12, 3.97, -0.02], ["Sc", 0.04, 8.04, -8.07], ["Sc", 0.04, 8.11, -4.04], ["Sc", 0.06, 8.05, 0.02], ["Sc", 16.1, 8.06, 4.07], ["Sc", 0.03, 12.09, -8.09], ["Sc", 16.16, 12.04, -4.06], ["Sc", 0.0, 12.08, 0.01], ["Sc", 0.0, 12.1, 4.02], ["Sc", 0.01, 16.14, -4.06], ["Sc", 0.03, 16.14, 0.03], ["Sc", 4.09, 20.12, -4.04], ["Sc", 4.03, 4.04, -4.06], ["Sc", 4.02, 4.03, 0.0], ["Sc", 4.06, 8.05, -8.13], ["Sc", 4.01, 8.13, -4.08], ["Sc", 3.95, 8.01, -0.05], ["Sc", 4.02, 8.03, 4.08], ["Sc", 4.01, 12.12, -8.14], ["Sc", 4.05, 12.06, -4.05], ["Sc", 4.01, 12.09, 0.01], ["Sc", 4.02, 12.08, 4.02], ["Sc", 4.0, 16.12, -4.05], ["Sc", 4.06, 16.09, -0.03], ["Sc", 8.09, 12.06, 8.07], ["Sc", 8.06, 4.09, -4.07], ["Sc", 8.1, 4.02, -0.02], ["Sc", 8.1, 8.05, -8.12], ["Sc", 8.07, 8.06, -4.05], ["Sc", 8.07, 8.08, -0.02], ["Sc", 8.03, 8.04, 4.04], ["Sc", 8.1, 12.09, -8.13], ["Sc", 8.07, 12.21, -4.12], ["Sc", 8.09, 12.09, 0.04], ["Sc", 8.03, 12.03, 4.04], ["Sc", 8.21, 15.92, -4.19], ["Sc", 8.09, 16.06, 0.03], ["Sc", 12.13, 20.1, -4.07], ["Sc", 12.17, 4.08, -4.06], ["Sc", 12.13, 4.01, 0.0], ["Sc", 12.1, 8.02, -8.1], ["Sc", 12.16, 8.09, -4.03], ["Sc", 12.13, 8.09, 0.01], ["Sc", 12.3, 8.26, 3.97], ["Sc", 12.12, 12.11, -8.11], ["Sc", 12.14, 12.16, -4.08], ["Sc", 12.13, 12.11, 0.0], ["Sc", 12.21, 11.93, 4.05], ["Sc", 12.06, 16.07, -4.11], ["Sc", 12.1, 16.11, 0.04], ["Rh", 1.94, 6.03, 0.01], ["Rh", 16.13, 10.07, -1.93], ["Rh", 2.05, 10.11, -3.99], ["Rh", 1.94, 8.14, 2.08], ["Rh", 0.02, 14.14, -2.0], ["Rh", 1.98, 12.08, 6.06], ["Rh", 2.03, 16.07, 2.05], ["Rh", 2.02, 6.08, -8.17], ["Rh", 4.08, 6.08, -2.09], ["Rh", 4.12, 10.07, -6.09], ["Rh", 6.06, 12.01, -2.03], ["Rh", 6.01, 14.08, -4.09], ["Rh", 10.14, 8.12, -6.07], ["Rh", 10.12, 16.09, -6.21], ["Rh", 8.08, 14.08, -6.21], ["Rh", 10.11, 14.08, -4.08], ["Rh", 10.14, 14.04, 4.06], ["Rh", 10.13, 5.99, -8.2], ["Rh", 14.14, 10.01, -8.11], ["Rh", 12.11, 10.11, 1.98], ["Rh", 14.22, 8.01, 1.96], ["Rh", 12.07, 10.12, 6.08], ["Rh", 14.28, 10.11, 4.02], ["Rh", 12.15, 14.15, -1.96], ["Rh", 14.17, 18.08, -3.93]]}, "run_times": ["relaxations with the learned potential PET-MAD, and not DFT, 4 runs (208 atoms): 41 to 47 s each on 4 vCPUs (AMD EPYC, Intel Xeon).", "PBEsol relaxation, in VASP, 4 runs (208 atoms): 578 to 1,983 s each on 32 vCPUs (AMD EPYC, Intel Xeon).", "r²SCAN single point with optical matrix elements, in VASP, 6 runs (208 atoms): 1,644 to 3,851 s each on 32 vCPUs (AMD EPYC, Intel Xeon).", "PBEsol single point with optical matrix elements, in VASP, 6 runs (208 atoms): 1,026 to 2,185 s each on 32 vCPUs (AMD EPYC, Intel Xeon).", "LDA single point with optical matrix elements, in VASP, 6 runs (208 atoms): 1,323 to 2,711 s each on 32 vCPUs (AMD EPYC, Intel Xeon)."]}